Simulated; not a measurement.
{"formula": "Cs2Er2US6", "space_group": "C2/m", "property": "magnetic ground state among collinear orders", "method": {"name": "r²SCAN+rVV10", "program": "our DFT code", "known_error": "On compounds of Ce, Yb and the actinides in our tests, it told rightly whether a magnet has a net moment or is an antiferromagnet in 29 of 41, and gave moments to 30 of 43 that have no magnetic order. Its competing phases and elements may have used any of our builds. Put on one zero, their energies agreed within 0.13 meV per atom in nine of ten, but about one magnetic run in fifty ended in another state."}, "notes": ["The moments are spins alone, and a site's is that within a sphere whose radius is about 0.4 of its atom's shortest bond.", "The values with spin–orbit coupling rest on a further run, with no atom moved and the spins started along c. All the others leave it out. That run, and the one without it on the same k-points, are VASP's in r²SCAN, since our DFT code can't add it with our PAW files that hold 4f electrons in the core. VASP's hold them there too. A small change in an actinide's spin doesn't show that the coupling matters little.", "Er is calculated as trivalent, with its 4f electrons held in the core, so their moment and levels are left out. Its PAW file is pslibrary's, regenerated with an added f projector that was set by agreement with VASP.", "A partly filled 5f shell has several states in r²SCAN, and a calculation can end in one that is up to 0.1 eV per atom above the lowest, with another gap and another ranking of the magnetic orders.", "The moments on uranium are the spins alone, without the orbital moment, which opposes the spin and is usually as large or larger. The real moments on uranium, and their order, may be quite different, or they may vanish.", "The fillings of the 5f orbitals in these states weren't compared, so some of the difference between them may not be a coupling of the spins.", "r²SCAN puts the filled 5f levels of uranium too high and the empty ones too low, so the real gap may be much wider than r²SCAN's.", "The ground state's values with spin–orbit coupling are our DFT code's without it, plus the changes that VASP finds in r²SCAN, since our DFT code can't add it with our PAW files that hold 4f electrons in the core."], "caution": "Some of these results are doubtful; see the notes after them.", "structure": {"cell": {"a": 6.892, "b": 11.991, "c": 8.487, "beta": 106.01}, "sites": [["Cs", "4g", 0, 0.1676, 0], ["Er", "4h", 0, 0.3332, 0.5], ["U", "2c", 0, 0, 0.5], ["S", "4i", 0.2727, 0, 0.3225], ["S", "8j", 0.2262, 0.1671, 0.6778]], "relaxed_in": "r²SCAN+rVV10", "starting_structure": "a calculated one from the Alexandria database"}, "values": {"magnetic_order_without_4f_moments": "antiferromagnetic", "kind_of_order_is_decided_in_this_method": true, "net_moment_without_4f_moments_μB_per_formula_unit": 0.0, "site_moments_without_4f_moments_μB": {"U": [1.91, -1.91]}, "with_spin_orbit": {"sizes_of_spin_moments_without_4f_moments_μB": {"U": 1.8}}, "without_it_on_the_same_k_points": {"sizes_of_spin_moments_without_4f_moments_μB": {"U": 1.89}}, "list_of_orders": [{"order": "the ground state's order (spins opposed in 2/3 of the U–U pairs at 6.89 Å and none at 8.50 Å)", "energy_meV_per_magnetic_atom": -51}, {"order": "spins opposed in 2/3 of the U–U pairs at 6.89 Å and all at 8.50 Å", "energy_meV_per_magnetic_atom": -51}, {"order": "parallel spins", "energy_meV_per_magnetic_atom": 0}, {"order": "spins opposed in none of the U–U pairs at 6.89 Å and all at 8.50 Å", "energy_meV_per_magnetic_atom": 0.0}]}, "ground_state": {"method": "r²SCAN+rVV10", "program": "our DFT code", "energy_above_hull_meV_per_atom": 0}, "notes_on_the_results": {"notes": ["By their coarse meshes of k-points, the list's energies can be several meV off.", "Spins are opposed in all of the U–U pairs at 6.89 Å and in half at 6.91 Å. The spins form alternating (110) layers, 5.8 Å apart. With its spins parallel, the net moment is 2.00 μB per formula unit, which counts the spin outside the spheres too.", "This is the lowest state found from seven collinear starts. The list's distances and energies, per U, are from rougher runs with fewer k-points, on the structure relaxed from parallel spins. With the two compared states relaxed and with the full k-points, this state lies 56 meV per U below parallel spins. The list leaves out further states, from +0.1 up.", "In its magnetic order, a distortion strains the crystal by up to 0.3%, which is averaged out in the structure that is given."]}}